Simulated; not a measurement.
{"formula": "TlMoH2Br8", "space_group": "P-1", "property": "magnetic ground state among collinear orders", "method": {"name": "r²SCAN+U+rVV10 (U = 2.7 eV on Mo)", "program": "dft", "known_error": "On oxides and halides with a U in our tests, it told rightly whether a magnet has a net moment or is an antiferromagnet in 158 of 184, missed measured ordered moments by 0.3 μB on average, and gave an order to 10 of 11 that really have none. Its competing phases and elements may have used any of our builds. Put on one zero, their energies agreed within 0.13 meV per atom in nine of ten, but about one magnetic run in fifty ended in another state."}, "notes": ["The moments are spins alone, and a site's is that within a sphere whose radius is about 0.4 of its atom's shortest bond. That holds only a third to three quarters of a 4d or 5d ion's spin.", "A label such as Br1 counts that element's sites, in the structure's order.", "The values with spin–orbit coupling rest on a further run, with no atom moved and the spins started along c. All the others leave it out."], "caution": "Some of these results are doubtful; see the notes after them.", "structure": {"cell": {"a": 6.711, "b": 7.32, "c": 7.425, "alpha": 67.75, "beta": 88.38, "gamma": 87.37}, "sites": [["Tl", "1a", 0, 0, 0], ["Mo", "1g", 0, 0.5, 0.5], ["H", "2i", 0.2936, 0.317, 0.127], ["Br", "2i", 0.1658, 0.1543, 0.6052], ["Br", "2i", 0.1796, 0.5969, 0.1633], ["Br", "2i", 0.2885, 0.6152, 0.6277], ["Br", "2i", 0.3803, 0.1235, 0.1501]], "relaxed_in": "r²SCAN+U+rVV10 (U = 2.7 eV on Mo)", "starting_structure": "a calculated one from the Alexandria database"}, "values": {"magnetic_order": "ferromagnetic", "kind_of_order_is_decided_in_this_method": false, "net_moment_μB_per_formula_unit": 1.0, "magnetisation_T": 0.035, "site_moments_μB": {"Tl": -0.21, "Mo": 1.55, "Br1": -0.13, "Br2": -0.06, "Br3": -0.06}, "with_spin_orbit": {"sizes_of_spin_moments_μB": {"Tl": 0.2, "Mo": 1.56}, "net_spin_moment_μB_per_formula_unit": 1.01}, "without_it_on_the_same_k_points": {"sizes_of_spin_moments_μB": {"Tl": 0.2, "Mo": 1.55}, "net_spin_moment_μB_per_formula_unit": 1.0}, "list_of_orders": [{"order": "spins opposed in none of the Mo–Mo pairs at 6.71 Å, all at 7.32 Å and all at 7.42 Å", "energy_meV_per_magnetic_atom": 0.0}, {"order": "parallel spins", "energy_meV_per_magnetic_atom": 0}, {"order": "spins opposed in all of the Mo–Mo pairs at 6.71 Å, none at 7.32 Å and none at 7.42 Å", "energy_meV_per_magnetic_atom": 3.1}, {"order": "spins opposed in all of the Mo–Mo pairs at 6.71 Å, all at 7.32 Å and all at 7.42 Å", "energy_meV_per_magnetic_atom": 5.3}]}, "ground_state": {"method": "r²SCAN+U+rVV10", "program": "dft", "energy_above_hull_meV_per_atom": 92}, "notes_on_the_results": {"notes": ["By their coarse meshes of k-points, the list's energies can be several meV off.", "The magnetic order is undecided, since the lowest states are too close to rank with confidence. One of them has opposed spins and no net moment, and the values are for another.", "This is the lowest state found from 14 collinear starts. The list's distances and energies, per Mo, are from rougher runs with fewer k-points, on the structure relaxed from parallel spins. With the full k-points, and relaxed only where that promised a gain, the best other state lies within 0.1 meV per Mo of it. The gap depends on the order: in r²SCAN+U+rVV10 and on the same k-points, another state, with opposed spins and no net moment, has a gap that is 0.06 eV wider. The list leaves out further states, from +76 up.", "The electrons with a U may settle in several states, and this is the lowest that a search found in this cell.", "The gap in r²SCAN+U+rVV10 may be too narrow, but a U on Mo or W can also open a gap in a crystal that is really a metal."]}}